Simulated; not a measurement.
{"formula": "C13H17ClN2O", "space_group": "P-1", "property": "band gap under pressure", "method": {"name": "r²SCAN+rVV10, from cells of slightly less and more volume with the shape and atoms relaxed, at 0 K", "program": "dft", "known_error": "In our tests of r²SCAN on nine mostly stiff crystals without moments, the gap's dE/d ln V was on average 1.0 eV from the measured one and its dE/dP 7 meV per GPa, though a soft crystal's error per GPa can be many times that."}, "notes": ["Its molecules, chains or layers are only weakly bound to one another, so the modulus, and any slope per GPa, is rough.", "The remaining notes are on the crystal's structure and ground state.", "In a crystal of molecules, the gap in r²SCAN+rVV10 was typically 35 to 45% narrower than by G₀W₀ in our tests."], "caution": "Some of these results are doubtful; see the notes after them.", "structure": {"cell": {"a": 6.851, "b": 8.276, "c": 11.327, "alpha": 70.84, "beta": 85.59, "gamma": 87.82}, "sites": [["C", "2i", 0.0336, 0.098, 0.2633], ["C", "2i", 0.0902, 0.6872, 0.6657], ["C", "2i", 0.0955, 0.5467, 0.6251], ["C", "2i", 0.1058, 0.921, 0.3394], ["C", "2i", 0.1368, 0.1643, 0.1347], ["C", "2i", 0.1924, 0.8935, 0.7479], ["C", "2i", 0.2535, 0.7459, 0.7037], ["C", "2i", 0.2766, 0.4653, 0.6207], ["C", "2i", 0.2711, 0.1761, 0.9403], ["C", "2i", 0.2724, 0.3553, 0.9538], ["C", "2i", 0.3232, 0.9101, 0.3605], ["C", "2i", 0.4324, 0.6635, 0.6993], ["C", "2i", 0.4433, 0.5226, 0.6571], ["H", "2i", 0.0368, 0.499, 0.399], ["H", "2i", 0.0184, 0.8856, 0.4289], ["H", "2i", 0.0706, 0.8305, 0.2921], ["H", "2i", 0.1704, 0.9398, 0.0865], ["H", "2i", 0.1713, 0.4211, 0.1197], ["H", "2i", 0.2292, 0.8711, 0.8444], ["H", "2i", 0.1796, 0.4455, 0.8884], ["H", "2i", 0.184, 0.1749, 0.864], ["H", "2i", 0.2576, 1.0142, 0.6883], ["H", "2i", 0.2872, 0.3547, 0.5889], ["H", "2i", 0.3624, 1.0022, 0.4049], ["H", "2i", 0.3614, 0.7825, 0.4217], ["H", "2i", 0.4117, 0.9345, 0.272], ["H", "2i", 0.4193, 0.1285, 0.9265], ["H", "2i", 0.4201, 0.4051, 0.943], ["H", "2i", 0.4185, 0.5453, 0.3431], ["H", "2i", 0.438, 0.2958, 0.2698], ["O", "2i", 0.0762, 0.219, 0.3263], ["N", "2i", 0.1776, 0.0715, 0.061], ["N", "2i", 0.1883, 0.3242, 0.082], ["Cl", "2i", 0.211, 0.6862, 0.1053]], "relaxed_in": "r²SCAN+rVV10", "starting_structure": "a measured one from the Crystallography Open Database"}, "values": {"gap_slope_with_pressure_meV_per_GPa": -44.2, "gap_slope_with_log_volume_eV": 0.56, "least_direct_gap_slope_with_log_volume_eV": 0.59, "hydrostatic_bulk_modulus_GPa": 12.7}, "ground_state": {"method": "r²SCAN+rVV10", "program": "dft", "energy_above_hull_meV_per_atom": 158, "band_gap_eV": 3.99, "magnetic_order": "none"}, "notes_on_the_results": {"notes": ["With 2% less and more volume (steps of 0.02 in ln V), and the shape and atoms relaxed, the pressure changes by +0.28 and −0.23 GPa, which is a bulk modulus of 12.7 GPa. Each 1% of volume changes a by 0.42%, b by 0.17% and c by 0.42%, and the angles too.", "The r²SCAN+rVV10 gap changes by −11 meV when squeezed and by +11 meV when stretched, so dE/d ln V is 0.56 eV and dE/dP is −44.2 meV per GPa.", "The least direct gap changes by −12 meV when squeezed and by +12 meV when stretched, so its dE/d ln V is 0.59 eV and its dE/dP is −46.5 meV per GPa.", "A slope of under 1 eV in the volume is within the method's error, so even its sign is unsure.", "The remaining notes are on the crystal's structure and ground state.", "Its volume ends 7% smaller than in the measured structure from which it began. The calculation leaves out thermal and zero-point expansion."]}, "run_times": {"this_property": ["r²SCAN+rVV10 relaxation in a fixed cell, 9 runs (68 atoms, 72 k-points): from 37 s (1 step) to 2.5 min (10 steps) on 16 vCPUs (Intel Xeon), summing to 15 min.", "r²SCAN+rVV10 single point with band energies, 3 runs (68 atoms, 18 k-points, bands at 82 k-points): 25 to 47 s each on 16 vCPUs (Intel Xeon), summing to 1.8 min.", "Together these used 4.4 vCPU-hours."]}}